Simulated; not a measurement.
{"formula": "Cd4TeSe3", "space_group": "R3m", "property": "point defect", "of": {"defect": "Te on Cd's site", "site": ["Cd", "3a", 0, 0, 0.4943]}, "method": {"name": "r²SCAN+rVV10 supercell at one k-point, searched from several starting structures in PBEsol, corrected for its size, and set against HSE06's band edges", "program": "VASP 6.6.1, with our DFT code for the band edges and the permittivity, and pydefect 0.10.1 for the correction", "known_error": "This sort of defect wasn't checked systematically, but donors' levels deeper than 0.1 eV were 0.4 eV from measured ones on average, and anion vacancies' 0.6 eV; formation energies were 0.5 eV off for Schottky and Frenkel pairs, nearly all in halides, and a like calculation of neutral oxygen vacancies was 0.8 eV off."}, "notes": ["The remaining notes are on the crystal's structure and ground state.", "The ground state's two gaps alone don't show whether spin–orbit coupling has inverted the bands.", "With spin–orbit coupling a gap in r²SCAN+rVV10 is usually too narrow, unless the bands are inverted, so it needn't be nearer the real one than the gap without."], "caution": "Some of these results are doubtful; see the notes after them.", "values": {"host_band_gap_eV": 0.92, "stable_charges": [1, 0], "further_charges_may_be_stable": true, "transition_levels": [{"charges": "+1/0", "above_valence_band_eV": 0.11, "below_conduction_band_eV": 0.8}], "formation_energy_with_fermi_level_at_valence_band_top_eV": {"+2": 1.87, "+1": 1.64, "0": 1.75, "-1": 2.82, "-2": 4.04}, "formation_energy_with_fermi_level_in_mid_gap_eV": 1.75, "growth_for_these_energies": {"favours_the_defect": "most", "chemical_potentials_from_elements_at_0_K_eV": {"Te": 0.0, "Cd": -1.03}, "in_equilibrium_with": ["the phases into which the crystal would decompose, in its place", "elemental Te", "solid CdSe from the Materials Project"]}, "opposite_growth": {"chemical_potentials_from_elements_at_0_K_eV": {"Te": -1.03, "Cd": 0.0}, "in_equilibrium_with": ["the phases into which the crystal would decompose, in its place", "elemental Cd", "solid CdSe from the Materials Project"], "adds_to_formation_energy_eV": 2.07}, "unpaired_electrons": {"+1": 1, "0": 0}}, "structure": {"cell": {"a": 4.388, "c": 42.991}, "sites": [["Cd", "3a", 0, 0, 0], ["Cd", "3a", 0, 0, 0.2419], ["Cd", "3a", 0, 0, 0.4943], ["Cd", "3a", 0, 0, 0.747], ["Te", "3a", 0, 0, 0.3074], ["Se", "3a", 0, 0, 0.0612], ["Se", "3a", 0, 0, 0.5559], ["Se", "3a", 0, 0, 0.8085]], "relaxed_in": "r²SCAN+rVV10", "starting_structure": "a calculated one from the Alexandria database"}, "ground_state": {"method": "r²SCAN+rVV10", "program": "our DFT code", "energy_above_hull_meV_per_atom": 14, "magnetic_order": "none"}, "notes_on_the_results": {"notes": ["Charges from +4 to −2 were calculated, in a supercell of 56 atoms whose images lie 11.6 Å apart. There, at one mean-value k-point, away from Γ, VASP relaxed 29 defect structures with PBEsol, and then, with r²SCAN+rVV10, the best at each charge that the defect held. A relaxation stops, often at its first step in the second functional, once it is predicted to gain under 4 meV more in the first or 8 meV in the second, and that gain is counted. One that runs out of steps may have up to 50 meV left. The size correction (after Kumagai and Oba) uses a static permittivity of 9.8 to 10.0 by axis, from our DFT code's perturbation theory with r²SCAN. That functional gives this crystal a direct gap of only 0.53 eV, so the permittivity is a rough one, from a coarse k-mesh that avoids the points of high symmetry. Of three sites it is on the one that is lowest at a charge of +4, by 0.48 and 0.83 eV in PBEsol. Its other charges were started only there, and on another site its levels may differ. Of the four sites that Cd has, only three were calculated.", "Aligned by the mean electrostatic potential, HSE06's valence-band top lies 0.22 eV below r²SCAN+rVV10's, and its conduction-band bottom 0.24 eV above r²SCAN+rVV10's, whose gap is 0.46 eV with the supercell's settings. These values leave out spin–orbit coupling, which narrows the ground state's gap by 0.26 eV. Unless it is said below, a deep level stays put while those edges move, so its depth changes by that edge's shift.", "No negative state was found to be stable in the gap (though the crossing (0/−1) lies only 0.15 eV inside the conduction band).", "At a charge of +1, with one unpaired electron and 78% of the atoms' spin on one Te and one Se, it has 4 Se at 2.67 to 3.24 Å, where Cd had 4 Se at 2.66 Å, and lies 0.6 Å off the site. At a charge of 0, it has 3 Se at 2.71 to 2.77 Å, where Cd had 4 Se at 2.66 Å (of which 1 Se is now 3.54 Å away), and lies 0.9 Å off the site.", "At a charge of +2 it or the atoms near it can rearrange, but the best such structure that was found misses being stable by 0.23 eV where it comes nearest: it has 4 Se at 2.65 to 2.77 Å, where Cd had 4 Se at 2.66 Å.", "These energies put the crystal 14 meV per atom above its competing phases of other formulas, which is within the functional's error, so it is taken as level with them, which narrows the chemical potentials' range or fixes them.", "A separate search, for the crystal's doping limits, found this defect lower, with a formation energy at the valence-band top of 1.10 eV at a charge of +2 and 1.16 eV at +1, though perhaps on another site. So a stable charge or a level may be missing or wrong here.", "The level (+1/0) lies inside r²SCAN's own valence band, and would leave the gap if it moved with that edge to HSE06's. The level (+1/0) lies so near the valence-band top that the charge +1 may not be stable. Places off the site weren't searched at a charge of +4, and so small an ion may lie lower at one. Only the nearest neighbours are listed, so longer bonds may be left out.", "The remaining notes are on the crystal's structure and ground state.", "Another structure of this formula, one from the Materials Project in space group Pmm2, lies 6 meV per atom below the crystal.", "In r²SCAN+rVV10, a gap as narrow as this crystal's is often half the real one, or less."]}, "run_times": {"this_property": ["Our DFT code, r²SCAN single point, 2 runs (8 atoms): 10 s (49 k-points) and 12 s (196 k-points) on 4 vCPUs (AMD EPYC).", "Our DFT code, r²SCAN single point with band energies, 3 runs (8 atoms): from 11 s (100 k-points, bands at 4 k-points) to 22 s (98 k-points, bands at 59 k-points) on 4 vCPUs (AMD EPYC), summing to 45 s.", "Our DFT code, HSE06 single point (8 atoms, 100 k-points): 40 min on 16 vCPUs (AMD EPYC).", "Our DFT code, r²SCAN DFPT permittivity and Born charges with their ground state (8 atoms, 49 k-points): 7.3 min on 4 vCPUs (AMD EPYC).", "Our DFT code, r²SCAN DFPT Γ-point phonons with their ground state (8 atoms, 49 k-points): 9.7 min on 16 vCPUs (AMD EPYC).", "pydefect, finite-size charge corrections, 27 runs: 2 to 3 s each on 4 vCPUs, summing to 62 s.", "Its runs, timed or not, include those on the perfect crystal, and any on an element, but not those behind its hull of competing phases."]}}